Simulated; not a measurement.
{"formula": "Ba2PdAgSb2", "space_group": "P-6m2", "property": "electric field gradients and quadrupole couplings", "method": {"name": "r²SCAN+rVV10", "program": "our DFT code", "known_error": "In our tests on 74 crystals, 83 quadrupole couplings of various elements lay typically 10% from the measured ones, and within 25% four times in five, though small ones can be far off."}, "notes": ["The gradients are for atoms at rest. Vzz is the tensor's principal value of largest size. A coupling is the size of eQVzz/h, for the isotope's tabulated quadrupole moment Q (Stone, IAEA, INDC(NDS)-0833, 2021). A site's number counts its element's sites in the structure's order.", "Spin–orbit coupling is left out, which can move the gradients at and beside Sb. In our tests it moved some heavy elements' by next to nothing, and Bi's in Bi₂Se₃ by over half.", "The gradient at Pd is what is left of large parts that cancel. In our repeats of gradients over 0.3 × 10²¹ V/m² that passed our other checks, our DFT code's and VASP's sizes differed by over a quarter at 3 of 36 sites of Pd and 12 of 55 of Pt."], "caution": "Some of these results are doubtful; see the notes after them.", "values": {"sites": {"Ba": {"Vzz_1e21_V_per_m2": -3.24, "asymmetry": 0.0, "isotope": "137Ba", "quadrupole_coupling_size_MHz": 18.5, "highest_NQR_line_MHz": 9.26}, "Pd": {"Vzz_1e21_V_per_m2": 4.69, "asymmetry": 0.0, "isotope": "105Pd", "quadrupole_coupling_size_MHz": 74.8, "highest_NQR_line_MHz": 22.4}, "Ag": {"Vzz_1e21_V_per_m2": 16.4, "asymmetry": 0.0}, "Sb1": {"Vzz_1e21_V_per_m2": -17.2, "asymmetry": 0.0, "Vzz_axis": "along c", "isotope": "121Sb", "quadrupole_coupling_size_MHz": 226, "highest_NQR_line_MHz": 67.8}, "Sb2": {"Vzz_1e21_V_per_m2": -20.5, "asymmetry": 0.0, "Vzz_axis": "along c", "isotope": "121Sb", "quadrupole_coupling_size_MHz": 269, "highest_NQR_line_MHz": 80.6}}}, "structure": {"cell": {"a": 4.688, "c": 9.608}, "sites": [["Ba", "2g", 0, 0, 0.2434], ["Pd", "1c", "1/3", "2/3", 0], ["Ag", "1f", "2/3", "1/3", 0.5], ["Sb", "1d", "1/3", "2/3", 0.5], ["Sb", "1e", "2/3", "1/3", 0]], "relaxed_in": "r²SCAN+rVV10", "starting_structure": "a calculated one from the Open Quantum Materials Database"}, "ground_state": {"method": "r²SCAN+rVV10", "program": "our DFT code", "energy_above_hull_meV_per_atom": 6, "magnetic_order": "none"}, "notes_on_the_results": {"notes": ["By Löwdin's projections, Sb1's p orbital along the axis of Vzz holds 1.45 electrons, and the two across it 1.29 each on average; Sb2's p orbital along the axis of Vzz holds 1.42 electrons, and the two across it 1.16 each on average. These counts move charge from anions to cations, so they compare only between sites with like neighbours, and to about 0.03 electron. In our tests such counts followed large changes of a gradient, but not always those of about 10%.", "At Ba, Pd and Ag, a coarser mesh of k-points may change the gradient by up to a quarter, or by 0.04 × 10²¹ V/m² where it is small."]}, "run_times": {"this_property": ["Our DFT code, r²SCAN+rVV10 single point with electric field gradients (6 atoms, 2,700 k-points): 21 s on 16 vCPUs (AMD EPYC).", "Our DFT code, r²SCAN+rVV10 single point with electric field gradients (6 atoms, 1,372 k-points): 34 s on 4 vCPUs (AMD EPYC).", "Our DFT code, r²SCAN+rVV10 single point (6 atoms, 605 k-points): 32 s on 4 vCPUs (AMD EPYC).", "Together these used 10 vCPU-minutes."]}}